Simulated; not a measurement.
{"formula": "CuBr", "space_group": "F-43m", "property": "the optical frequencies, with the atoms that move in each", "method": {"name": "lattice dynamics at Γ, starting from the crystal as relaxed in revTPSS", "program": "VASP 6.6.1", "run_in": "revTPSS", "as_run": ["VASP calculated the vibrations at Γ from displacements in revTPSS, for the relaxed crystal."], "in_general": "The harmonic frequencies at the zone centre of the primitive cell are calculated in the ground state's own method and magnetic order, for a metal or an insulator. They leave out the longitudinal shift, anharmonicity and the rest of the zone, so they can't show that a crystal is stable. Against 15 or more crystals' measurements, r²SCAN's and HSE06's highest frequency was typically 2 or 3% off, more if soft. Our DFT code gives the force constants, or VASP the forces on displaced atoms, from which our own scripts take them. The scripts impose the crystal's symmetry and the acoustic sum rule, and find the modes."}, "notes": ["VASP calculated the vibrations at Γ from displacements in revTPSS, for the relaxed crystal."], "structure": {"cell": {"a": 5.651}, "sites": [["Cu", "4a", 0, 0, 0], ["Br", "4c", 0.25, 0.25, 0.25]], "relaxed_in": "revTPSS", "starting_structure": "a measured one from the Crystallography Open Database"}, "values": {"lowest_optical_vibration_at_Γ_in_cm⁻¹": 128, "highest_vibration_at_Γ_without_the_longitudinal_shift_in_cm⁻¹": 128}, "notes_on_the_results": {"notes": ["Optical vibrations at Γ in cm⁻¹: 128 (×3). Its kinetic energy is 56% Cu and 44% Br. In a polar crystal these are the transverse frequencies.", "Each element's frequency in cm⁻¹, if one of its atoms moved in every primitive cell, all in step, with the other atoms held, as a root mean square over sites and directions: Cu 96 and Br 85. That leaves out the forces between an atom and its own copies, the nearest 4.0 Å away, so an atom that moved alone could be far faster. The root mean square of all the frequencies at Γ, with the three acoustic ones as zero, is 91 cm⁻¹."]}, "run_times": {"this_calculation": ["VASP, revTPSS forces in one displaced cell for Γ phonons, 2 runs (2 atoms, 1,024 k-points): 34 to 37 s each on 16 vCPUs (AMD EPYC)."]}}